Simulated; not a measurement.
{"formula": "HfTiNi2", "space_group": "P2_1/m", "property": "relaxed structure and formation energy", "method": {"name": "r²SCAN", "program": "dft", "known_error": "On alloys and other crystals with few anions or none in our tests, it missed measured formation enthalpies by 0.05 eV per atom and volumes by 1.5% on average. Its competing phases and elements may have used any of our builds. Put on one zero, their energies agreed within 0.13 meV per atom in nine of ten, but about one magnetic run in fifty ended in another state."}, "notes": ["A learned potential took the relaxation's first steps, and DFT finished it. No distortion of lower symmetry was looked for, except any that an order of spins or orbitals brings, so the crystal may be unstable against one.", "The values with spin–orbit coupling rest on a further run, with no atom moved. All the others leave it out.", "The hull is built from a list of measured and predicted phases of these elements, in the same method. Most of those were relaxed by a learned potential and then loosely by DFT, which in a few left the potential's cell as it was.", "In our tests the cohesive energies of 22 transition metals missed by 0.4 eV per atom on average, and a compound carries its elements' errors in proportion.", "The states at the Fermi level are averaged over about 0.1 eV.", "A label such as Ni1 counts that element's sites, in the structure's order.", "The formation energy is relative to hcp Hf, ω-Ti (lower in r²SCAN than its usual form) and ferromagnetic fcc Ni.", "Our list of phases has no other structure of this formula, so none was compared."], "structure": {"cell": {"a": 5.142, "b": 4.001, "c": 6.184, "beta": 111.92}, "sites": [["Hf", "2e", 0.2199, 0.25, 0.4179], ["Ti", "2e", 0.2198, 0.25, 0.9202], ["Ni", "2e", 0.6636, 0.25, 0.2756], ["Ni", "2e", 0.6744, 0.25, 0.8239]], "relaxed_in": "r²SCAN", "before_relaxation": {"source": "a calculated one from the Alexandria database", "space_group": "P2_1/m", "cell": {"a": 5.131, "b": 4.049, "c": 6.249, "beta": 111.83}, "sites": [["Hf", "2e", 0.2194, 0.25, 0.419], ["Ti", "2e", 0.2171, 0.25, 0.9205], ["Ni", "2e", 0.6632, 0.25, 0.2753], ["Ni", "2e", 0.6746, 0.25, 0.8236]]}}, "values": {"formation_energy_eV_per_atom": -0.449, "energy_above_hull_meV_per_atom": 1, "cohesive_energy_eV_per_atom": 5.54, "band_gap_eV": 0.0, "states_at_fermi_level_per_eV_per_atom": 0.61, "unenhanced_sommerfeld_coefficient_mJ_per_K2_per_mol_of_atoms": 1.45, "density_g_per_cm3": 9.67, "volume_Å3_per_atom": 14.75, "magnetic_order": "none", "formation_energy_with_spin_orbit_eV_per_atom": -0.454, "band_gap_with_spin_orbit_eV": 0.0, "states_at_fermi_level_with_spin_orbit_per_eV_per_atom": 0.61, "dimensions_of_bonding": 3, "is_polar": false, "nearest_neighbours_Å": {"Ti–Ni": 2.48, "Hf–Ni": 2.66}, "neighbours": {"Hf": "7 Ni at 2.66 to 2.73 Å, 4 Ti (1 at 3.08, 1 at 3.11 and 2 at 3.16 Å) and 4 Hf (2 at 3.34 and 2 at 3.44 Å)", "Ti": "7 Ni at 2.48 to 2.64 Å, 4 Hf (1 at 3.08, 1 at 3.11 and 2 at 3.16 Å) and 4 Ti (2 at 3.34 and 2 at 3.43 Å)", "Ni1": "3 Ti (1 at 2.51 and 2 at 2.52 Å), 3 Ni (2 at 2.57 and 1 at 2.81 Å) and 4 Hf (1 at 2.66, 2 at 2.67 and 1 at 2.73 Å)", "Ni2": "4 Ti (2 at 2.48, 1 at 2.62 and 1 at 2.64 Å), 3 Ni (2 at 2.57 and 1 at 2.81 Å) and 3 Hf (2 at 2.67 and 1 at 2.72 Å)"}, "lowest_mixture_of_other_formulas": [{"formula": "HfNi", "space_group": "Cmcm", "share_of_atoms": 0.5, "formation_energy_eV_per_atom": -0.5, "structure_is_from": "the Materials Project"}, {"formula": "TiNi", "space_group": "Cmcm", "share_of_atoms": 0.5, "formation_energy_eV_per_atom": -0.4, "structure_is_from": "the Materials Project"}], "energy_above_that_mixture_meV_per_atom": 1}, "notes_on_the_results": {"notes": ["The relaxed crystal is itself among the listed phases, one from Alexandria.", "No lower state came from starting with parallel or opposed spins."]}, "run_times": {"relaxation_and_ground_state": ["The learned potential PET-OMat, first guess at the structure, which DFT may not use (8 atoms): 10 s on 4 vCPUs (AMD EPYC).", "r²SCAN single point, 8 runs (8 atoms): from 13 s (288 k-points, light settings) to 67 s (294 k-points, spin-polarised, light settings) on 4 vCPUs, summing to 4.0 min.", "r²SCAN single point, 5 runs: from 13 s (8 atoms, 720 k-points) to 26 s (16 atoms, 144 k-points, spin-polarised, light settings) on 16 vCPUs (AMD EPYC), summing to 94 s.", "r²SCAN relaxation, 2 runs (8 atoms): 14 s (320 k-points, 7 steps) and 34 s (720 k-points, 8 steps) on 16 vCPUs (AMD EPYC).", "r²SCAN single point with band energies (8 atoms, 384 k-points, bands at 514 k-points): 19 s on 16 vCPUs (AMD EPYC).", "r²SCAN single point with density of states (8 atoms, 168 k-points, 1,344-point k-mesh for the density of states): 11 s on 16 vCPUs (AMD EPYC).", "r²SCAN+SOC single point with density of states (8 atoms, 168 k-points, 1,344-point k-mesh for the density of states): 45 s on 16 vCPUs (AMD EPYC).", "Together these used 75 vCPU-minutes."]}}